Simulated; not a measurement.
{"material": "Im-3m Fe(110) on Pm-3m RuAl(110)", "family": "joints between two conductors", "design": {"substrate": "RuAl", "film": "Fe", "fit": 1}, "method": "One abrupt interface between two stoichiometric slabs in vacuum, at 0 K, with the film strained to the substrate. Indices are on the axes of each space group's standard setting. Each crystal was relaxed beforehand in r²SCAN+rVV10 in VASP. The learned potential PET-MAD ranked its faces and endings, and with D3 chose the arrangement, and but for magnetic metals and some other magnets set the film's thinning and inner displacements and each slab's far face, which DFT holds as they are. r²SCAN+rVV10 in our DFT code (PAW, 480 eV, dipole correction) relaxed up to 6 Å on each side of the interface, and the same atoms of each slab alone, for up to three pairs of endings. The values are those of the pair with the highest work of separation less the cost of its two cuts, which is the potential's less what the bare slabs gain in DFT.", "check_against_measurements": {"summary": "The works were compared with published values for 30 pairs. The 6 pairs of solid elements, whose values rest on estimated surface energies, were 0.27 J/m² off (root mean square), but the 24 of a metal on a carbide, nitride or boride, mostly measured as liquid drops and then raised by 28% (the median by which the solid metals' calculated surface energies exceed their liquids' measured surface tensions), were 1.3 J/m² too high on average, and their differences hardly beat predicting none (1.15 against 1.26 J/m²). The work functions of 41 faces, nearly all of elements, were 0.31 eV off, and 0.11 eV too low on average. Works between other compounds, and the distance, are unchecked. About a fifth of the library was added after this comparison: most of its magnets, ordered alloys and semimetals, every crystal of over 24 atoms, and those with Pr, Nd or a noble gas.", "properties": {"work of separation": {"bar": "missed, with an error in a change of 1.18 J/m², against a bar of 0.45 and 1.44 for predicting no change", "least_change_taken_as_resolved": "1.45 J/m²"}, "contact potential": {"bar": "missed, with an error in a change of 0.41 eV, against a bar of 0.30 and 0.82 for predicting no change", "least_change_taken_as_resolved": "0.45 eV"}}}, "warnings": ["Nothing tests how far the two crystals would react in time, or whether this interface could be grown. Other faces, endings or oxygen contents can give very different values."], "substrate": {"formula": "RuAl", "space_group": "Pm-3m", "lattice_lengths_A": [2.979, 2.979, 2.979], "face": "(110)", "cells_in_the_ending": 1, "outer_planes_before_relaxing": "RuAl, RuAl at 2.1 Å", "on_the_relaxed_bare_face": "each element's outermost atom lies at a depth of 0.0 Å for Al and 0.0 Å for Ru", "bare_work_function_eV": 4.81}, "film": {"formula": "Fe", "space_group": "Im-3m", "lattice_lengths_A": [2.855, 2.855, 2.855], "face": "(110)", "cells_in_the_ending": 1, "outer_planes_before_relaxing": "Fe, Fe at 2.0 Å", "note": "The lattice lengths are the unstrained crystal's, and the bare levels the strained film's.", "bare_work_function_eV": 4.63}, "fit": "2 cells of Fe(110) on 1 of RuAl(110), with [001] along [001], in 12.5 Å² and 24 atoms; the film is strained by +4.3% and +4.3% in the plane and −4.8% along its normal", "values": {"work_of_separation_J_per_m2": 5.24, "shortest_distance_across_A": 2.5, "contact_potential_eV": -0.18}, "standard_errors": {}, "definitions": {"work_of_separation_J_per_m2": "The energy to part the interface into two relaxed slabs, with the film still strained.", "shortest_distance_across_A": "The shortest distance between an atom of the substrate and one of the film.", "contact_potential_eV": "The film's work function less the substrate's, on the bare faces that join."}, "search": ["the learned potential PET-MAD, with D3's dispersion, relaxed 32 placings, and has a work of separation of 6.47 J/m² for this one", "RuAl ends, before relaxing and in one cell of its face, in RuAl, RuAl at 2.1 Å", "the potential has no spin, and was given Cr in place of Fe", "in the search, ferromagnetic Fe kept its bulk's structure throughout"], "other_endings": [], "bonding": "shortest distance across 2.50 Å (Fe–Ru, the film's atom first); contacts within 1.17 times their covalent radii and 0.7 Å of both atoms' shortest: Fe–Ru 31.9 per nm² at 2.50–2.94 Å, Fe–Al 15.9 per nm² at 2.61 Å", "structure": {"cell_A": [[2.979, 0.0, 0.0], [0.0, 4.212, 0.0], [0.0, 0.0, 35.84]], "symbols": "Ru Al Ru Al Ru Al Ru Al Ru Al Ru Al Fe Fe Fe Fe Fe Fe Fe Fe Fe Fe Fe Fe", "substrate_atoms": 12, "positions_from_the_learned_potential_A": [[0.0, 2.1, 6.83], [1.49, 4.21, 6.86], [0.0, 4.21, 8.93], [1.49, 2.1, 8.9], [0.0, 2.1, 11.0], [1.49, 4.21, 11.02], [0.0, 4.21, 13.11], [1.49, 2.11, 13.1], [2.98, 2.11, 15.2], [1.49, 0.0, 15.2], [2.98, 0.0, 17.4], [1.49, 2.11, 17.23], [2.98, 0.0, 29.01], [1.49, 0.0, 27.09], [2.98, 0.0, 25.17], [1.49, 0.0, 23.24], [2.98, 0.0, 21.32], [1.49, 0.0, 19.4], [1.49, 2.11, 29.01], [2.98, 2.11, 27.09], [1.49, 2.11, 25.17], [2.98, 2.11, 23.24], [1.49, 2.11, 21.32], [2.98, 2.11, 19.4]], "relaxed_positions_A": [[0.0, 2.1, 6.83], [1.49, 4.21, 6.86], [0.0, 4.21, 8.93], [1.49, 2.1, 8.9], [0.0, 2.1, 11.0], [1.49, 4.21, 11.02], [0.0, 4.21, 13.11], [1.49, 2.11, 13.12], [2.98, 2.11, 15.22], [1.49, 0.0, 15.21], [2.98, 0.0, 17.37], [1.49, 2.11, 17.28], [2.98, 0.0, 29.02], [1.49, 0.0, 27.1], [2.98, 0.0, 25.18], [1.49, 0.0, 23.25], [2.98, 0.0, 21.32], [1.49, 0.0, 19.38], [1.49, 2.11, 29.02], [2.98, 2.11, 27.1], [1.49, 2.11, 25.18], [2.98, 2.11, 23.25], [1.49, 2.11, 21.32], [2.98, 2.11, 19.43]], "largest_force_eV_per_A": 0.04}, "run_times": ["structure search with the learned potential PET-MAD and D3 (24 atoms): 52 s on 16 vCPUs (AMD EPYC).", "r²SCAN+rVV10 relaxation of a slab in our DFT code, 3 runs (12 to 24 atoms): 28 to 192 s each on 16 vCPUs (Intel Xeon).", "r²SCAN+rVV10 single point of a slab in our DFT code, 3 runs (12 to 24 atoms): 19 to 202 s each on 16 vCPUs (Intel Xeon)."]}